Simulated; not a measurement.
{"series": "Ions by the loss of NMe2 from HfEt(NMe2)ₙ, in the gas", "what_changes": "the number of NMe2 ligands, n", "about": "These values are gathered from the members' own records, and the series may have further members that aren't given here. A pair of members is compared in the methods that have both. The methods disagree on it if two put it in opposite orders, each by more than any stated margin, and it's otherwise too close to tell if one is within that margin. Signs are counted likewise. A percentage is null where the mean size is within the margin. Agreement between methods doesn't show that they're right.", "quantities": [{"quantity": "the threshold at 0 K of dissociative attachment, with the electron on what is lost, in eV", "methods_and_checks": ["A threshold is the least energy that an electron has to bring for the parts at rest, with no barrier or resonance calculated, and a negative one means that the step gives out energy. Single points in PySCF, in a triple-zeta basis with diffuse functions (quadruple zeta for CCSD(T)), on ωB97X-D3(BJ) structures, with a shared spin–orbit shift and, unless the value is vertical, zero-point energy. A member may never have been made. Each ion has the lowest form that any start reached. Other isomers weren't searched for, and may lie lower. Thresholds of attachment aren't checked against measurements."], "members": [{"member": "e⁻ + HfEt(NMe2) → HfEt + NMe2⁻", "ωB97M-V": 3.47, "PBE0-D3(BJ)": 3.5, "r²SCAN-D4": 3.52, "B2GP-PLYP-D3(BJ)": 3.66, "CCSD(T)": 3.62}, {"member": "e⁻ + HfEt(NMe2)2 → HfEt(NMe2) + NMe2⁻", "ωB97M-V": 3.3, "PBE0-D3(BJ)": 3.49, "r²SCAN-D4": 3.51, "B2GP-PLYP-D3(BJ)": 3.42}, {"member": "e⁻ + HfEt(NMe2)3 → HfEt(NMe2)2 + NMe2⁻", "ωB97M-V": 3.81, "PBE0-D3(BJ)": 3.65, "r²SCAN-D4": 3.55, "B2GP-PLYP-D3(BJ)": 3.87}], "agreement": {"margin": 0.05, "all methods": {"on_each_member's_sign": {"agree": 3, "disagree": 0}, "on_each_pair's_order": {"agree": 0, "disagree": 0, "too_close_to_tell": 3}}, "PBE0-D3(BJ) against ωB97M-V": {"on_each_member's_sign": {"agree": 3, "disagree": 0}, "on_each_pair's_order": {"agree": 2, "disagree": 0, "too_close_to_tell": 1}, "mean_difference": 0.02, "mean_absolute_difference_as_percent_of_the_mean_size": 3.6, "mean_absolute_difference_in_changes_between_members_as_percent_of_their_mean_size": 68.6}, "r²SCAN-D4 against ωB97M-V": {"on_each_member's_sign": {"agree": 3, "disagree": 0}, "on_each_pair's_order": {"agree": 0, "disagree": 0, "too_close_to_tell": 3}, "mean_difference": 0.0, "mean_absolute_difference_as_percent_of_the_mean_size": 4.9, "mean_absolute_difference_in_changes_between_members_as_percent_of_their_mean_size": 92.2}, "B2GP-PLYP-D3(BJ) against ωB97M-V": {"on_each_member's_sign": {"agree": 3, "disagree": 0}, "on_each_pair's_order": {"agree": 3, "disagree": 0}, "mean_difference": 0.123, "mean_absolute_difference_as_percent_of_the_mean_size": 3.5, "mean_absolute_difference_in_changes_between_members_as_percent_of_their_mean_size": 25.5}}}, {"quantity": "the threshold at 0 K of dissociative ionisation, in eV", "methods_and_checks": ["A threshold is the least energy that an electron has to bring for the parts at rest, with no barrier or resonance calculated, and a negative one means that the step gives out energy. Single points in PySCF, in a triple-zeta basis with diffuse functions (quadruple zeta for CCSD(T)), on ωB97X-D3(BJ) structures, with a shared spin–orbit shift and, unless the value is vertical, zero-point energy. A member may never have been made. Each ion has the lowest form that any start reached. Other isomers weren't searched for, and may lie lower. The check that follows covers only the members that are marked as within it. On 16 measured thresholds of dissociative ionisation (of halomethanes, three hydrides and three carbonyls), ωB97M-V is off by a mean of 0.25 eV (2.1%), which passes the limit of 3% that was set beforehand, as do its trends."], "members": [{"member": "e⁻ + HfEt(NMe2) → HfEt⁺ (rearranged) + NMe2 + 2 e⁻", "note": "HfEt⁺ has 1 new Hf–C contact at a bonding distance (2.59 Å) and 1 new Hf–H contact at a bonding distance (2.33 Å). So this value isn't comparable with an intact ion's. In ωB97M-V, HfEt⁺ is a mixture of spins (⟨S²⟩ is 0.35, against 0.00 for a pure singlet), and no energy is corrected for that.", "ωB97M-V": 10.2, "PBE0-D3(BJ)": 10.09, "r²SCAN-D4": 10.04, "B2GP-PLYP-D3(BJ)": 10.38, "CCSD(T)": 10.51}, {"member": "e⁻ + HfEt(NMe2)2 → HfEt(NMe2)⁺ (rearranged) + NMe2 + 2 e⁻", "note": "HfEt(NMe2)⁺ has 1 new Hf–C contact at a bonding distance (2.55 Å) and 1 new Hf–H contact at a bonding distance (2.27 Å). So this value isn't comparable with an intact ion's.", "ωB97M-V": 9.68, "PBE0-D3(BJ)": 9.55, "r²SCAN-D4": 9.51, "B2GP-PLYP-D3(BJ)": 9.73}, {"member": "e⁻ + HfEt(NMe2)3 → HfEt(NMe2)2⁺ (rearranged) + NMe2 + 2 e⁻", "note": "HfEt(NMe2)2⁺ has 1 new Hf–C contact at a bonding distance (2.53 Å) and 1 new Hf–H contact at a bonding distance (2.13 Å). So this value isn't comparable with an intact ion's.", "ωB97M-V": 9.54, "PBE0-D3(BJ)": 9.34, "r²SCAN-D4": 9.28, "B2GP-PLYP-D3(BJ)": 9.56}], "agreement": {"margin": 0.05, "all methods": {"on_each_member's_sign": {"agree": 3, "disagree": 0}, "on_each_pair's_order": {"agree": 3, "disagree": 0}}, "PBE0-D3(BJ) against ωB97M-V": {"on_each_member's_sign": {"agree": 3, "disagree": 0}, "on_each_pair's_order": {"agree": 3, "disagree": 0}, "mean_difference": -0.147, "mean_absolute_difference_as_percent_of_the_mean_size": 1.5, "mean_absolute_difference_in_changes_between_members_as_percent_of_their_mean_size": 13.6}, "r²SCAN-D4 against ωB97M-V": {"on_each_member's_sign": {"agree": 3, "disagree": 0}, "on_each_pair's_order": {"agree": 3, "disagree": 0}, "mean_difference": -0.197, "mean_absolute_difference_as_percent_of_the_mean_size": 2.0, "mean_absolute_difference_in_changes_between_members_as_percent_of_their_mean_size": 15.2}, "B2GP-PLYP-D3(BJ) against ωB97M-V": {"on_each_member's_sign": {"agree": 3, "disagree": 0}, "on_each_pair's_order": {"agree": 3, "disagree": 0}, "mean_difference": 0.0833, "mean_absolute_difference_as_percent_of_the_mean_size": 0.8, "mean_absolute_difference_in_changes_between_members_as_percent_of_their_mean_size": 24.2}}}, {"quantity": "the threshold at 0 K of dissociative attachment, with the electron on what remains, in eV", "methods_and_checks": ["A threshold is the least energy that an electron has to bring for the parts at rest, with no barrier or resonance calculated, and a negative one means that the step gives out energy. Single points in PySCF, in a triple-zeta basis with diffuse functions (quadruple zeta for CCSD(T)), on ωB97X-D3(BJ) structures, with a shared spin–orbit shift and, unless the value is vertical, zero-point energy. A member may never have been made. Each ion has the lowest form that any start reached. Other isomers weren't searched for, and may lie lower. Thresholds of attachment aren't checked against measurements."], "members": [{"member": "e⁻ + HfEt(NMe2) → HfEt⁻ + NMe2", "ωB97M-V": 3.97, "PBE0-D3(BJ)": 3.71, "r²SCAN-D4": 3.61, "B2GP-PLYP-D3(BJ)": 4.12, "CCSD(T)": 4.02}, {"member": "e⁻ + HfEt(NMe2)2 → HfEt(NMe2)⁻ + NMe2", "ωB97M-V": 3.65, "PBE0-D3(BJ)": 3.61, "r²SCAN-D4": 3.61, "B2GP-PLYP-D3(BJ)": 3.77}, {"member": "e⁻ + HfEt(NMe2)3 → HfEt(NMe2)2⁻ + NMe2", "ωB97M-V": 4.1, "PBE0-D3(BJ)": 3.89, "r²SCAN-D4": 3.81, "B2GP-PLYP-D3(BJ)": 4.04}], "agreement": {"margin": 0.05, "all methods": {"on_each_member's_sign": {"agree": 3, "disagree": 0}, "on_each_pair's_order": {"agree": 1, "disagree": 1, "too_close_to_tell": 1}}, "PBE0-D3(BJ) against ωB97M-V": {"on_each_member's_sign": {"agree": 3, "disagree": 0}, "on_each_pair's_order": {"agree": 3, "disagree": 0}, "mean_difference": -0.17, "mean_absolute_difference_as_percent_of_the_mean_size": 4.4, "mean_absolute_difference_in_changes_between_members_as_percent_of_their_mean_size": 48.9}, "r²SCAN-D4 against ωB97M-V": {"on_each_member's_sign": {"agree": 3, "disagree": 0}, "on_each_pair's_order": {"agree": 2, "disagree": 0, "too_close_to_tell": 1}, "mean_difference": -0.23, "mean_absolute_difference_as_percent_of_the_mean_size": 5.9, "mean_absolute_difference_in_changes_between_members_as_percent_of_their_mean_size": 71.1}, "B2GP-PLYP-D3(BJ) against ωB97M-V": {"on_each_member's_sign": {"agree": 3, "disagree": 0}, "on_each_pair's_order": {"agree": 2, "disagree": 1}, "mean_difference": 0.07, "mean_absolute_difference_as_percent_of_the_mean_size": 2.8, "mean_absolute_difference_in_changes_between_members_as_percent_of_their_mean_size": 46.7}}}]}